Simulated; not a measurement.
{"what": "The passage of one In atom through monolayer h-BN with no defect, at 2% biaxial tension.", "series": ["Metals through monolayer h-BN with no defect, at 2% biaxial tension (the metal changes)", "In through monolayer h-BN with no defect, under biaxial tension (the strain changes)"], "method": "Plane-wave PAW DFT in our DFT code, with a smooth cutoff about 510 eV, Gaussian smearing of 0.01 eV, a dipole correction and a search for lower electronic states at each minimum and top. Structures, and every value that names no other method, are from r²SCAN+rVV10 on Γ alone, at its own lattice constant. The values of HSE06+rVV10, rev-vdW-DF2, RPBE are single points at those structures, and not their own minima or saddles. HSE06's rVV10 has our DFT code's own fitted damping. RPBE has no dispersion. The periodic cell is neutral, with one guest, and the sheet free-standing, with no substrate, metal film or field. Energies are static, with no zero-point or thermal terms, and with collinear spin and no spin–orbit coupling.", "search": "The learned potential PET-MAD-S 1.6 proposed the structures: it dropped the atom on up to ten spots of each face (or of one, where they're alike) and put it at 16 random places in the sheet, all within 2.3 Å of the cell's middle, and relaxed 6 ways through, of which 2 had their minima relaxed in DFT. The minima and tops given here were then relaxed in r²SCAN+rVV10, with every atom free and the cell fixed, the tops by a climbing elastic band. The atom was also dropped on any of the usual sites that those lacked in r²SCAN+rVV10 itself. The path is the lowest over all those hops, which may be joined through copies by symmetry. Hops that looked far lower than the highest weren't climbed. No path was tried on which the atom stays behind in place of one of the sheet's, so a lower route may exist.", "lab_check": "The barriers are unchecked, as we found no measured one for a metal's passage through a known opening. Against related measurements, mostly on supported sheets or bulk crystals, r²SCAN+rVV10 missed two of our marks. Taking a top under the free atom's energy plus 0.3 eV as passable, it gave 4 of 5 reported outcomes (3 of them inferred with DFT's help), but not the only one that was blocked, Au at bilayer silica. For K on graphene it gave a binding 46% (0.46 eV) stronger, and a height just over 7% lower, than those on graphite, against marks of 25% and 7%. It met our marks on 6 bond lengths in graphene's holes (1.2% off on average; 4 are EXAFS fits of N-doped carbon powders) and on adatoms' sites and magnetism (5 of 6 right, but not Co's site).", "known_errors": "The search can miss a lower path or minimum. A second one, with other random starts and twice the effort, moved 5 of 58 random cases' barriers by over 0.1 eV: one down by 0.4 eV (53%), and four up by 8 to 14%. Another learned potential led DFT to a barrier over 0.1 eV lower in 2 of 27 (by 4 to 5%), and to such a deeper minimum in 1 of 28 (by 7% of its binding). Cells about twice as large moved 10 barriers by 0.05 eV on average (1.5% of their mean, but 45% of the smallest), and their binding energies by up to 7%, though the cases that depend most on the k-mesh weren't among them. In 4 cases VASP, on the same structures, differed by up to 0.02 eV in the barrier (at most 8%) and up to 0.13 eV in the binding energy (29% of that one).", "definitions": "A minimum counts if the guest has pulled none of the sheet's atoms from its place, or else only where no other was found. A landing is the lowest such one that an atom dropped from that side relaxed into, which can lie within the sheet, or at which the proposed paths stopped at over 0.5 Å from the middle on that side, if the way from there has the same top. A barrier is the path's top over that landing, so it leaves out the energy to get away again afterwards. The binding energy is the free atom's and the empty sheet's, less that of the deepest minimum that counts, which needn't lie on the path. A height is over the sheet's middle plane, as that lies about the atom. The solid metal is tetragonal In.", "empty_sheet": {"cell": "B36N36", "unstrained_lattice_constant_A": 2.499, "faces_are_alike": true, "widest_straight_channel_radius_to_the_nuclei_A": 1.47, "buckling_A": 0.0, "cell_moment_muB": {"r²SCAN+rVV10": 0.0, "HSE06+rVV10": 0.0, "rev-vdW-DF2": 0.0, "RPBE": 0.0}, "highest_filled_and_lowest_empty_level_from_the_upper_vacuum_eV": {"r²SCAN+rVV10": [-6.12, -0.92], "HSE06+rVV10": [-6.66, -1.05]}}, "free_atom_moment_muB": {"r²SCAN+rVV10": 1.0, "HSE06+rVV10": 1.0, "rev-vdW-DF2": 1.0, "RPBE": 1.0}, "energies": {"barrier_from_above_eV": {"r²SCAN+rVV10": 8.75, "HSE06+rVV10": 8.91, "rev-vdW-DF2": 8.89, "RPBE": 8.91}, "binding_energy_eV": {"r²SCAN+rVV10": 0.33, "HSE06+rVV10": 0.31, "rev-vdW-DF2": 0.3, "RPBE": -0.1}, "top_over_the_free_atom_eV": {"r²SCAN+rVV10": 8.42, "HSE06+rVV10": 8.59, "rev-vdW-DF2": 8.59, "RPBE": 9.01}, "deepest_minimum_over_the_solid_metal_eV": {"r²SCAN+rVV10": 2.31}, "top_over_the_solid_metal_eV": {"r²SCAN+rVV10": 11.06}}, "agreement": {"barrier_from_above": "The 4 functionals span 0.16 eV (2% of r²SCAN+rVV10's value), and agree on the sign.", "binding_energy": "The 4 functionals span 0.43 eV (130% of r²SCAN+rVV10's value), and differ in sign.", "top_over_the_free_atom": "The 4 functionals span 0.59 eV (7% of r²SCAN+rVV10's value), and agree on the sign."}, "rates": {"about": "log₁₀ of the passages a second of an atom at the upper landing, by Arrhenius's law with an assumed, and not calculated, attempt frequency of 10¹³ per second. It leaves out getting away on the far side, and the atom's leaving by easier ways.", "at_100_C": {"r²SCAN+rVV10": -105.2, "HSE06+rVV10": -107.3, "rev-vdW-DF2": -107.1, "RPBE": -107.3, "spread_in_decades": 2.2}, "at_400_C": {"r²SCAN+rVV10": -52.5, "HSE06+rVV10": -53.7, "rev-vdW-DF2": -53.6, "RPBE": -53.7, "spread_in_decades": 1.2}}, "landing_from_above": {"height_A": 2.96, "nearest_neighbours_A": {"N": [2.96], "B": [3.24, 3.24]}, "guest_hirshfeld_moment_muB": 0.79, "guest_bader_charge_e": 0.07, "largest_move_of_a_sheet_atom_A": 0.04, "cell_moment_muB": {"r²SCAN+rVV10": 1.0, "HSE06+rVV10": 1.0, "rev-vdW-DF2": 1.0, "RPBE": 1.0}, "highest_filled_and_lowest_empty_level_from_the_upper_vacuum_eV": {"r²SCAN+rVV10": [-2.97, -2.4], "HSE06+rVV10": [-3.12, -2.22]}}, "top_of_the_path": {"height_A": 0.7, "nearest_neighbours_A": {"N": [2.06, 2.16], "B": [2.13, 2.22]}, "guest_hirshfeld_moment_muB": 0.09, "guest_bader_charge_e": 1.15, "sheet_bonds_opened": ["B–N from 1.47 to 3.51 Å", "B–N from 1.47 to 3.61 Å"], "largest_move_of_a_sheet_atom_A": 2.45, "cell_moment_muB": {"r²SCAN+rVV10": 1.0, "HSE06+rVV10": 1.0, "rev-vdW-DF2": 1.0, "RPBE": 1.0}, "highest_filled_and_lowest_empty_level_from_the_upper_vacuum_eV": {"r²SCAN+rVV10": [-4.77, -3.14], "HSE06+rVV10": [-5.19, -2.96]}, "energy_of_bending_the_sheet_alone_eV": 12.84}, "path": {"about": "From above to below, in r²SCAN+rVV10. Energies count from the landing from above, and the images' include the smearing's entropy.", "steps": [{"minimum_eV": 0.0, "height_A": 2.96, "nearest_neighbours_A": {"N": [2.96], "B": [3.24, 3.24]}}, {"hop": "climbed", "top_eV": 8.75, "images_height_A": [2.96, 2.96, 2.4, 1.9, 0.7, -1.0, -2.04, -2.58, -2.96], "images_eV": [0.0, 0.2, 2.86, 7.49, 8.75, 7.51, 5.31, 0.61, 0.0], "images_cell_moment_muB": [1.0, 1.0, 1.0, 1.0, 1.0, 1.0, 1.0, 1.0, 1.0]}, {"minimum_eV": 0.0, "height_A": -2.96, "nearest_neighbours_A": {"N": [2.96], "B": [3.24, 3.24]}}], "higher_paths_tops_eV": [10.53]}, "structures": {"about": "Cartesian positions in Å, from r²SCAN+rVV10, of the guest and of 24 of the sheet's atoms about its way.", "cell": [[15.296, 0.0, 0.0], [-7.648, 13.247, 0.0], [0.0, 0.0, 14.0]], "empty": ["B 0.00 1.47 0.00", "N 1.27 0.74 0.00", "B -1.27 3.68 0.00", "N 0.00 2.94 0.00", "B 2.55 -2.94 0.00", "B 1.27 -0.74 0.00", "N 2.55 -1.47 0.00", "B 2.55 1.47 0.00", "N 3.82 0.74 0.00", "B 1.27 3.68 0.00", "N 2.55 2.94 0.00", "B 3.82 -0.74 0.00", "N -3.82 0.74 0.00", "B -2.55 -2.94 0.00", "N -1.27 -3.68 0.00", "B -3.82 -0.74 0.00", "N -2.55 -1.47 0.00", "B -2.55 1.47 0.00", "N -1.27 0.74 0.00", "N -2.55 2.94 0.00", "B 0.00 -2.94 0.00", "N 1.27 -3.68 0.00", "B -1.27 -0.74 0.00", "N 0.00 -1.47 0.00"], "landing_from_above": ["In -0.93 0.54 2.97", "B 0.01 1.48 0.02", "N 1.28 0.74 0.00", "B -1.27 3.68 -0.01", "N 0.00 2.95 -0.02", "B 2.55 -2.94 0.00", "B 1.28 -0.74 0.00", "N 2.55 -1.47 0.00", "B 2.55 1.47 0.00", "N 3.82 0.74 0.00", "B 1.28 3.68 -0.01", "N 2.55 2.94 0.00", "B 3.83 -0.74 0.00", "N -3.82 0.74 0.00", "B -2.55 -2.95 -0.01", "N -1.27 -3.68 0.00", "B -3.83 -0.74 -0.01", "N -2.55 -1.48 -0.02", "B -2.56 1.48 0.01", "N -1.27 0.74 0.04", "N -2.55 2.94 0.01", "B 0.00 -2.95 0.00", "N 1.27 -3.68 0.00", "B -1.28 -0.75 0.02", "N 0.00 -1.47 0.01"], "top_of_the_path": ["In -0.40 0.64 1.19", "B -0.71 2.69 1.98", "N 1.42 0.52 0.23", "B -1.35 3.80 0.11", "N -0.13 3.21 0.73", "B 2.60 -3.03 -0.31", "B 1.39 -0.88 -0.11", "N 2.64 -1.58 -0.26", "B 2.57 1.37 0.18", "N 3.87 0.68 -0.02", "B 1.25 3.71 0.36", "N 2.50 2.89 0.27", "B 3.88 -0.79 -0.15", "N -3.78 0.77 0.44", "B -2.53 -3.03 -0.11", "N -1.25 -3.77 -0.23", "B -3.75 -0.73 0.23", "N -2.51 -1.57 0.05", "B -2.75 1.82 0.85", "N -1.90 1.94 2.05", "N -2.60 3.05 0.05", "B 0.05 -3.09 -0.29", "N 1.32 -3.78 -0.33", "B -1.18 -1.03 0.12", "N 0.08 -1.65 -0.21"]}, "run_times": ["relaxation with r²SCAN+rVV10 in our DFT code (2 atoms): 4 s on 8 vCPUs (AMD EPYC).", "starting structures, relaxed by the learned potential PET-MAD-S 1.6 (72 atoms): 57 s on 4 vCPUs (AMD EPYC).", "r²SCAN+rVV10 relaxations in our DFT code, with searches for lower electronic states, 10 runs (72 to 73 atoms): 24 to 384 s each on 16 vCPUs (AMD EPYC, Intel Xeon).", "a search for resting places and paths, by the learned potential PET-MAD-S 1.6 (73 atoms): 552 s on 8 vCPUs (AMD EPYC).", "r²SCAN+rVV10 climbing elastic band in our DFT code, with a search for lower electronic states at its top, 2 runs (73 atoms): 1,110 to 1,213 s each on 16 vCPUs (AMD EPYC, Intel Xeon).", "single points in our DFT code, with searches for lower electronic states, by r²SCAN+rVV10, rev-vdW-DF2, RPBE, 4 runs (1 to 73 atoms): 75 to 290 s each on 16 vCPUs (AMD EPYC, AMD EPYC 9755, Intel Xeon).", "HSE06+rVV10 single point in our DFT code, started from r²SCAN+rVV10's, with searches for lower electronic states, 2 runs (73 atoms): 18 to 26 s each on one H100.", "single points in our DFT code, with searches for lower electronic states, by r²SCAN+rVV10 (72 atoms): 199 s on 16 vCPUs (Intel Xeon).", "HSE06+rVV10 single point in our DFT code, started from r²SCAN+rVV10's, with searches for lower electronic states, 2 runs (1 to 72 atoms): 16 to 37 s each on one H200.", "r²SCAN+rVV10 relaxation of the solid metal in our DFT code (1 atoms): 18 s on 8 vCPUs (AMD EPYC)."]}